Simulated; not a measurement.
{"formula": "BiU2N2", "space_group": "I4/mmm", "property": "Bader charges", "method": {"name": "r²SCAN, with Bader's analysis of the density", "program": "our DFT code", "known_error": "In our tests on over 100 crystals, our DFT code's and VASP's mean charges of an element differed by 0.01 e in the median, and by about 0.3 e at most, in perchlorates, where our DFT code's match a calculation with all the electrons."}, "notes": ["A Bader charge is not an oxidation state: in a salt it's usually smaller, and in an alloy it also counts how the atoms share the space.", "Our own script averages the atoms' charges, and gives any maximum of the density on a bond between two like atoms of a non-metal or metalloid to those atoms.", "Electrons between the atoms, as in an electride, count as an atom's unless the density has a maximum there.", "The values leave out spin–orbit coupling.", "The remaining notes are on the crystal's structure and ground state.", "A partly filled 5f shell has several states in r²SCAN, and a calculation can end in one that is up to 0.1 eV per atom above the lowest, with another gap and another ranking of the magnetic orders. In our tests, r²SCAN's volumes for metals with moments on uranium ran from 4% too small to 7% too large. In our tests against measurement, r²SCAN bound U₂N₃ too strongly, by 0.12 to 0.15 eV per atom, though it had UN's formation energy right.", "DFT can miss strong correlation in the 5f bands of uranium, so the real states at the Fermi level may be quite different.", "r²SCAN can give a metal moments that are too large, or that the real one lacks, and can choose the wrong order."], "caution": "The crystal's structure or ground state is in some doubt; see the notes after the results.", "structure": {"cell": {"a": 3.933, "c": 12.626}, "sites": [["Bi", "2a", 0, 0, 0], ["U", "4e", 0, 0, 0.3386], ["N", "4d", 0, 0.5, 0.25]], "relaxed_in": "r²SCAN", "starting_structure": "a measured one from the Crystallography Open Database"}, "values": {"mean_charges_e": {"Bi": -1.05, "U": 2.05, "N": -1.53}, "mean_basin_volumes_Å3": {"Bi": 35.4, "U": 19.1, "N": 12.0}}, "ground_state": {"method": "r²SCAN", "program": "our DFT code", "energy_above_hull_meV_per_atom": 0, "magnetic_order": "ferromagnetic"}, "notes_on_the_results": {"notes": ["The remaining notes are on the crystal's structure and ground state.", "Learned potentials relaxed some other structures of this formula and put them higher, and DFT didn't calculate them, so one may still be lower.", "The ground state's moments on uranium are the spins alone, without the orbital moments that spin–orbit coupling brings. The real moments on uranium, and their order, may be quite different, and in many such metals they vanish.", "A distortion to a lower symmetry strains the crystal by up to 0.8%, which is averaged out in the structure that is given."]}, "run_times": {"this_property": ["Our DFT code, r²SCAN single point with Bader charges (5 atoms, 972 k-points, spin-polarised): 90 s on 4 vCPUs (AMD EPYC)."]}}